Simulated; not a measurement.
{"material": "ScPd on SiGe(001)", "family": "metallic compounds on silicon and germanium", "design": {"semiconductor": "SiGe", "face": "(001)", "contact": "ScPd"}, "name": "ScPd on SiGe(001)", "semiconductor": "SiGe", "semiconductor_face": "(001)", "contact": "ScPd", "contact_structure": "relaxed from COD 1523179", "contact_space_group": "Pm-3m", "spin": "none, so any magnetic order is left out", "terminating_element": null, "segregated_element": null, "method": "Periodic cells of alternating semiconductor and contact, each with two interfaces and its own orientation of the contact, which takes the strain. The learned potential PET-MAD chose each cell's endings and arrangement. Our DFT code then relaxed all but the semiconductor's middle in r²SCAN (PAW, 480 eV). A barrier joins r²SCAN's Fermi level to the bulk's HSE06 band edges through the electrostatic potential in that middle, with spin–orbit coupling in the valence edge. It and the interface energy are means of the cell's two interfaces. The interface energy is against the bulk semiconductor and the strained contact, whose strain energy is the learned potential's, at the chemical potentials given, which are in the middle of any range that is left free, and against the pure element for any added atoms. That with no reservoir has each cell at the potentials that favour it least, of those that the two crystals allow. A relaxation has settled once its forces are under 0.12 eV/Å and the next step promises under 0.03 eV, or once they are under 0.35 eV/Å and two steps have gained under 0.03 eV.", "check_against_measurements": {"summary": "This method failed its comparison with measurements on such contacts. Against published barriers of 12 compound contacts on Si and Ge, half of them sputtered nitrides and most with one reading, it was 0.30 eV off (root mean square). The difference between two contacts was 0.36 eV off, which is worse than the 0.26 eV of predicting none, and had the right sign in only 7 of 18 pairs that differ by 0.2 eV or more. Three of the nitrides, including the worst miss, had an amorphous layer at the interface, which the calculation lacks, but it fails without them too. SiGe and interface energies are unchecked. So these values are this method's, and aren't known to be a real contact's.", "properties": {}}, "notes": ["every interface is clean and at 0 K; the search lets the outer 3 to 4 Å of each crystal mix, which for a reactive metal can take up most or all of the contact, as that may be only 11 Å thick", "the search is short and can miss the lowest arrangement, and the barriers have no image lowering or band bending", "the k-mesh is shifted to leave out the zone's centre, so states at a band's very edge aren't sampled; a negative barrier means that the Fermi level lies in the band, and its size is rough", "VASP supplied the band edges' small steps from the k-mesh to the true extrema, and the spin–orbit shift", "SiGe is an ordered crystal, which stands for the alloy with equal parts"], "caution": "Some of these results are doubtful; see the notes after them.", "electron_barrier_eV": 0.27, "hole_barrier_eV": 0.77, "hse06_band_gap_eV": 1.03, "interface_energy_J_per_m2": 0.33, "interface_energy_with_no_reservoir_J_per_m2": 0.58, "values_are": "means over the cells", "cells_without_a_result": 0, "barrier_standard_error_eV": 0.07, "barrier_standard_error_is": "from the 0.14 eV by which such a contact's cells usually scatter", "chemical_potentials_against_the_elements_eV": {"Si": 0.01, "Ge": 0.01, "Sc": -0.93, "Pd": -0.93}, "cells": [{"contact_face": "(110)", "contact_strains_percent": [3.1, -2.8], "area_angstrom2": 92.2, "formula": "Ge48Pd35Sc39Si50", "electron_barrier_eV": 0.26, "hole_barrier_eV": 0.77, "interface_energy_J_per_m2": 0.31, "depth_of_the_deepest_atom_whose_bonding_differs_from_the_bulks_angstrom": 4.3, "k_mesh": [6, 2, 1], "largest_force_eV_per_angstrom": 0.087, "relaxation_settled": true, "thickest_mixed_layer_angstrom": 3.0, "contact_atoms": 74, "contact_atoms_over_3.6_angstrom_from_the_semiconductors": 36, "structure_from_the_learned_potential": {"lattice_angstrom": [[3.921, 3.921, 0.0], [-11.762, 11.762, 0.0], [-2.681, 3.532, 36.788]], "species": ["Sc", "Pd", "Pd", "Pd", "Sc", "Sc", "Sc", "Pd", "Pd", "Pd", "Sc", "Sc", "Si", "Pd", "Si", "Pd", "Si", "Sc", "Sc", "Pd", "Pd", "Pd", "Sc", "Sc", "Sc", "Sc", "Sc", "Sc", "Ge", "Ge", "Ge", "Ge", "Ge", "Ge", "Si", "Si", "Si", "Si", "Si", "Si", "Ge", "Ge", "Ge", "Ge", "Ge", "Ge", "Si", "Si", "Si", "Si", "Si", "Si", "Ge", "Ge", "Ge", "Ge", "Ge", "Ge", "Si", "Si", "Si", "Si", "Si", "Si", "Ge", "Ge", "Ge", "Ge", "Ge", "Ge", "Si", "Si", "Si", "Si", "Si", "Si", "Ge", "Ge", "Ge", "Ge", "Ge", "Ge", "Si", "Si", "Si", "Si", "Si", "Si", "Ge", "Ge", "Ge", "Ge", "Ge", "Ge", "Si", "Si", "Si", "Si", "Si", "Si", "Ge", "Ge", "Ge", "Ge", "Ge", "Ge", "Si", "Si", "Si", "Si", "Si", "Si", "Ge", "Ge", "Ge", "Ge", "Ge", "Ge", "Sc", "Sc", "Si", "Si", "Si", "Si", "Pd", "Sc", "Pd", "Sc", "Sc", "Pd", "Sc", "Sc", "Pd", "Pd", "Pd", "Si", "Sc", "Sc", "Pd", "Pd", "Pd", "Sc", "Sc", "Pd", "Sc", "Sc", "Pd", "Pd", "Sc", "Pd", "Sc", "Pd", "Sc", "Pd", "Sc", "Pd", "Sc", "Pd", "Sc", "Pd", "Sc", "Pd", "Sc", "Pd", "Sc", "Pd", "Sc", "Pd", "Sc", "Pd", "Sc", "Pd"], "cartesian_positions_angstrom": [[-0.032, 3.255, -15.702], [-4.896, 6.324, -15.637], [-1.38, 5.735, -15.552], [-4.55, 10.827, -15.512], [-3.55, 3.956, -15.506], [-8.669, 14.242, -15.382], [-6.368, 8.749, -15.374], [1.726, 5.448, -15.414], [-7.575, 11.572, -15.332], [-10.596, 12.257, -15.228], [-9.486, 9.57, -15.119], [-2.95, 8.386, -15.211], [-1.673, 3.491, -13.558], [1.379, 3.1, -13.44], [-4.576, 7.144, -13.361], [-6.926, 7.041, -13.145], [-4.801, 9.512, -13.282], [0.083, 5.674, -13.124], [-0.474, 1.135, -13.099], [-2.953, 5.481, -13.065], [-7.433, 14.182, -12.952], [-7.211, 9.867, -12.97], [-9.016, 11.917, -12.797], [-5.46, 12.212, -12.006], [-2.294, 8.301, -11.857], [-5.784, 8.186, -10.944], [-1.951, 3.866, -10.921], [1.73, 3.685, -10.828], [-3.802, 6.095, -10.693], [-3.9, 10.227, -10.603], [-7.789, 13.37, -10.545], [-7.789, 10.395, -10.53], [-0.042, 5.918, -10.418], [-0.098, 1.66, -10.423], [-5.803, 5.915, -9.189], [-9.75, 9.798, -9.139], [-9.816, 13.517, -9.031], [-5.842, 10.022, -9.03], [-2.005, 5.946, -9.023], [1.913, 5.825, -8.913], [-5.854, 7.904, -7.724], [-1.968, 7.916, -7.658], [1.932, 3.795, -7.617], [-9.81, 11.652, -7.599], [-1.983, 3.949, -7.602], [-5.819, 11.876, -7.578], [-7.776, 7.851, -6.249], [-7.826, 11.761, -6.243], [-0.026, 7.849, -6.243], [-3.929, 7.863, -6.273], [-0.015, -0.015, -6.244], [-0.018, 3.909, -6.236], [-7.841, 9.802, -4.852], [-7.841, 13.722, -4.852], [-3.921, 5.881, -4.852], [-3.921, 9.802, -4.852], [0.0, 1.96, -4.852], [0.0, 5.881, -4.852], [-5.881, 5.881, -3.465], [-5.881, 9.802, -3.465], [1.96, 5.881, -3.465], [-1.96, 5.881, -3.465], [-9.802, 9.802, -3.465], [1.96, 1.96, -3.465], [-5.881, 7.841, -2.079], [-5.881, 11.762, -2.079], [-1.96, 3.921, -2.079], [-1.96, 7.841, -2.079], [-9.802, 11.762, -2.079], [1.96, 3.921, -2.079], [0.0, 7.841, -0.693], [-3.921, 7.841, -0.693], [0.0, 0.0, -0.693], [0.0, 3.921, -0.693], [-3.921, 11.762, -0.693], [-7.841, 11.762, -0.693], [-3.921, 5.881, 0.693], [-3.921, 9.802, 0.693], [0.0, 1.96, 0.693], [0.0, 5.881, 0.693], [-7.841, 9.802, 0.693], [-7.841, 13.722, 0.693], [1.96, 5.881, 2.079], [-1.96, 5.881, 2.079], [-9.802, 9.802, 2.079], [1.96, 1.96, 2.079], [-5.881, 5.881, 2.079], [-5.881, 9.802, 2.079], [-1.96, 3.921, 3.465], [-1.96, 7.841, 3.465], [-9.802, 11.762, 3.465], [1.96, 3.921, 3.465], [-5.881, 7.841, 3.465], [-5.881, 11.762, 3.465], [0.0, 0.0, 4.852], [0.0, 3.921, 4.852], [-3.921, 11.762, 4.852], [-7.841, 11.762, 4.852], [0.0, 7.841, 4.852], [-3.921, 7.841, 4.852], [0.002, 1.966, 6.261], [-0.01, 5.879, 6.249], [-7.892, 9.809, 6.254], [-7.861, 13.72, 6.213], [-3.869, 5.868, 6.246], [-3.857, 9.797, 6.212], [-5.845, 9.839, 7.541], [-9.885, 9.886, 7.64], [-1.898, 9.714, 7.655], [-1.943, 5.821, 7.668], [-9.768, 13.704, 7.669], [-1.984, 1.993, 7.667], [-5.953, 11.821, 8.95], [-5.774, 7.867, 8.968], [1.926, 3.955, 9.057], [-1.874, 7.698, 9.123], [-1.903, 3.979, 9.191], [-10.034, 11.697, 9.207], [-3.868, 9.956, 9.544], [0.028, 2.138, 9.644], [-7.82, 8.749, 10.173], [-7.87, 11.113, 10.205], [-3.919, 7.4, 10.521], [0.103, 7.522, 10.582], [3.56, 3.778, 10.943], [0.931, 4.881, 11.502], [-1.61, 3.715, 11.895], [-5.628, 11.444, 11.996], [-9.496, 12.365, 12.048], [-4.458, 5.445, 12.007], [-1.888, 6.654, 12.174], [-6.204, 7.528, 12.078], [-3.932, 9.158, 12.24], [-6.849, 13.716, 12.261], [-7.853, 9.869, 12.342], [-0.281, 1.738, 12.511], [-8.564, 14.967, 14.026], [-3.307, 4.342, 14.205], [1.768, 5.725, 14.255], [-3.984, 11.506, 14.37], [-7.397, 11.998, 14.399], [-0.127, 3.787, 14.394], [-2.474, 9.044, 14.43], [-4.424, 7.088, 14.414], [-5.944, 9.57, 14.475], [-9.368, 10.11, 14.521], [-10.47, 12.972, 14.564], [-1.323, 6.33, 14.729], [-5.63, 11.853, 16.74], [-7.61, 9.921, 16.762], [-6.218, 7.37, 16.713], [-4.224, 9.323, 16.678], [-8.849, 12.56, 16.709], [-7.071, 14.629, 16.696], [0.39, 5.974, 16.754], [-1.684, 4.051, 16.719], [-0.382, 1.442, 16.728], [1.618, 3.401, 16.621], [-2.975, 6.669, 16.771], [-0.911, 8.621, 16.738], [-5.897, 9.673, 19.017], [-4.015, 11.651, 19.048], [-2.611, 9.057, 18.957], [-4.62, 7.064, 19.02], [-9.351, 10.214, 19.012], [-7.277, 12.123, 19.138], [-0.092, 3.632, 19.142], [1.94, 5.567, 19.102], [-8.724, 14.719, 19.073], [-10.707, 12.746, 19.192], [-3.325, 4.341, 19.107], [-1.205, 6.183, 18.903]]}, "structure_relaxed_in_r2scan": {"lattice_angstrom": [[3.921, 3.921, 0.0], [-11.762, 11.762, 0.0], [-2.692, 3.535, 36.779]], "species": ["Sc", "Pd", "Pd", "Pd", "Sc", "Sc", "Sc", "Pd", "Pd", "Pd", "Sc", "Sc", "Si", "Pd", "Si", "Pd", "Si", "Sc", "Sc", "Pd", "Pd", "Pd", "Sc", "Sc", "Sc", "Sc", "Sc", "Sc", "Ge", "Ge", "Ge", "Ge", "Ge", "Ge", "Si", "Si", "Si", "Si", "Si", "Si", "Ge", "Ge", "Ge", "Ge", "Ge", "Ge", "Si", "Si", "Si", "Si", "Si", "Si", "Ge", "Ge", "Ge", "Ge", "Ge", "Ge", "Si", "Si", "Si", "Si", "Si", "Si", "Ge", "Ge", "Ge", "Ge", "Ge", "Ge", "Si", "Si", "Si", "Si", "Si", "Si", "Ge", "Ge", "Ge", "Ge", "Ge", "Ge", "Si", "Si", "Si", "Si", "Si", "Si", "Ge", "Ge", "Ge", "Ge", "Ge", "Ge", "Si", "Si", "Si", "Si", "Si", "Si", "Ge", "Ge", "Ge", "Ge", "Ge", "Ge", "Si", "Si", "Si", "Si", "Si", "Si", "Ge", "Ge", "Ge", "Ge", "Ge", "Ge", "Sc", "Sc", "Si", "Si", "Si", "Si", "Pd", "Sc", "Pd", "Sc", "Sc", "Pd", "Sc", "Sc", "Pd", "Pd", "Pd", "Si", "Sc", "Sc", "Pd", "Pd", "Pd", "Sc", "Sc", "Pd", "Sc", "Sc", "Pd", "Pd", "Sc", "Pd", "Sc", "Pd", "Sc", "Pd", "Sc", "Pd", "Sc", "Pd", "Sc", "Pd", "Sc", "Pd", "Sc", "Pd", "Sc", "Pd", "Sc", "Pd", "Sc", "Pd", "Sc", "Pd"], "cartesian_positions_angstrom": [[-0.031, 3.291, -15.685], [-4.883, 6.284, -15.626], [-1.393, 5.775, -15.544], [-4.583, 10.884, -15.438], [-3.534, 3.962, -15.525], [-8.698, 14.256, -15.384], [-6.375, 8.749, -15.373], [1.765, 5.476, -15.368], [-7.526, 11.623, -15.288], [-10.627, 12.245, -15.262], [-9.481, 9.621, -15.178], [-2.963, 8.404, -15.212], [-1.687, 3.52, -13.528], [1.392, 3.077, -13.398], [-4.591, 7.162, -13.36], [-6.917, 6.995, -13.154], [-4.8, 9.487, -13.279], [0.107, 5.657, -13.134], [-0.485, 1.136, -13.121], [-2.872, 5.583, -13.045], [-7.437, 14.168, -12.933], [-7.217, 9.847, -12.944], [-9.025, 11.906, -12.876], [-5.458, 12.114, -12.237], [-2.365, 8.32, -11.867], [-5.772, 8.196, -10.973], [-1.945, 3.815, -10.916], [1.775, 3.705, -10.805], [-3.778, 6.104, -10.658], [-3.921, 10.249, -10.573], [-7.807, 13.252, -10.535], [-7.819, 10.435, -10.524], [-0.047, 5.9, -10.43], [-0.102, 1.665, -10.438], [-5.811, 5.927, -9.158], [-9.771, 9.792, -9.141], [-9.848, 13.522, -9.006], [-5.874, 9.998, -9.007], [-1.979, 5.936, -8.997], [1.921, 5.807, -8.874], [-5.868, 7.897, -7.701], [-1.962, 7.909, -7.661], [1.935, 3.791, -7.593], [-9.821, 11.645, -7.598], [-1.983, 3.941, -7.594], [-5.82, 11.868, -7.588], [-7.792, 7.844, -6.236], [-7.825, 11.761, -6.245], [-0.025, 7.849, -6.239], [-3.924, 7.865, -6.27], [-0.014, -0.015, -6.227], [-0.02, 3.906, -6.226], [-7.841, 9.802, -4.852], [-7.841, 13.722, -4.852], [-3.921, 5.881, -4.852], [-3.921, 9.802, -4.852], [0.0, 1.96, -4.852], [0.0, 5.881, -4.852], [-5.881, 5.881, -3.465], [-5.881, 9.802, -3.465], [1.96, 5.881, -3.465], [-1.96, 5.881, -3.465], [-9.802, 9.802, -3.465], [1.96, 1.96, -3.465], [-5.881, 7.841, -2.079], [-5.881, 11.762, -2.079], [-1.96, 3.921, -2.079], [-1.96, 7.841, -2.079], [-9.802, 11.762, -2.079], [1.96, 3.921, -2.079], [0.0, 7.841, -0.693], [-3.921, 7.841, -0.693], [0.0, 0.0, -0.693], [0.0, 3.921, -0.693], [-3.921, 11.762, -0.693], [-7.841, 11.762, -0.693], [-3.921, 5.881, 0.693], [-3.921, 9.802, 0.693], [0.0, 1.96, 0.693], [0.0, 5.881, 0.693], [-7.841, 9.802, 0.693], [-7.841, 13.722, 0.693], [1.96, 5.881, 2.079], [-1.96, 5.881, 2.079], [-9.802, 9.802, 2.079], [1.96, 1.96, 2.079], [-5.881, 5.881, 2.079], [-5.881, 9.802, 2.079], [-1.96, 3.921, 3.465], [-1.96, 7.841, 3.465], [-9.802, 11.762, 3.465], [1.96, 3.921, 3.465], [-5.881, 7.841, 3.465], [-5.881, 11.762, 3.465], [0.0, 0.0, 4.852], [0.0, 3.921, 4.852], [-3.921, 11.762, 4.852], [-7.841, 11.762, 4.852], [0.0, 7.841, 4.852], [-3.921, 7.841, 4.852], [0.008, 1.965, 6.253], [-0.018, 5.878, 6.244], [-7.894, 9.813, 6.257], [-7.842, 13.722, 6.216], [-3.862, 5.868, 6.243], [-3.86, 9.792, 6.21], [-5.846, 9.838, 7.529], [-9.868, 9.909, 7.656], [-1.893, 9.716, 7.634], [-1.948, 5.821, 7.674], [-9.756, 13.713, 7.644], [-1.987, 1.978, 7.631], [-5.904, 11.83, 8.953], [-5.792, 7.87, 8.95], [1.927, 3.965, 9.035], [-1.901, 7.686, 9.148], [-1.924, 3.955, 9.171], [-10.008, 11.743, 9.205], [-3.854, 9.961, 9.536], [0.031, 2.16, 9.646], [-7.797, 8.763, 10.181], [-7.83, 11.128, 10.182], [-3.968, 7.416, 10.473], [0.1, 7.494, 10.58], [3.521, 3.816, 10.97], [0.945, 4.819, 11.52], [-1.619, 3.736, 11.853], [-5.599, 11.453, 12.025], [-9.488, 12.359, 12.035], [-4.402, 5.454, 11.967], [-1.91, 6.708, 12.167], [-6.222, 7.498, 12.1], [-3.968, 9.148, 12.232], [-6.865, 13.719, 12.252], [-7.856, 9.884, 12.312], [-0.275, 1.786, 12.49], [-8.559, 14.953, 14.042], [-3.294, 4.328, 14.194], [1.804, 5.708, 14.243], [-3.986, 11.499, 14.368], [-7.402, 11.999, 14.402], [-0.131, 3.818, 14.423], [-2.494, 9.023, 14.434], [-4.448, 7.087, 14.386], [-5.939, 9.559, 14.484], [-9.368, 10.108, 14.501], [-10.541, 13.079, 14.506], [-1.345, 6.322, 14.703], [-5.672, 11.863, 16.739], [-7.633, 9.896, 16.723], [-6.236, 7.352, 16.712], [-4.248, 9.319, 16.696], [-8.884, 12.547, 16.698], [-7.071, 14.617, 16.676], [0.372, 5.988, 16.758], [-1.673, 4.038, 16.725], [-0.402, 1.456, 16.722], [1.605, 3.392, 16.652], [-3.014, 6.654, 16.748], [-0.911, 8.566, 16.716], [-5.924, 9.668, 18.987], [-4.05, 11.638, 19.071], [-2.588, 9.047, 18.943], [-4.6, 7.095, 19.015], [-9.338, 10.215, 19.002], [-7.316, 12.166, 19.152], [-0.052, 3.676, 19.125], [1.952, 5.63, 19.118], [-8.672, 14.748, 19.068], [-10.648, 12.779, 19.138], [-3.299, 4.364, 19.108], [-1.23, 6.223, 18.902]]}}, {"contact_face": "(110)", "contact_strains_percent": [3.1, -2.8], "area_angstrom2": 92.2, "formula": "Ge48Pd36Sc38Si52", "electron_barrier_eV": 0.34, "hole_barrier_eV": 0.69, "interface_energy_J_per_m2": 0.32, "depth_of_the_deepest_atom_whose_bonding_differs_from_the_bulks_angstrom": 4.1, "k_mesh": [4, 2, 1], "largest_force_eV_per_angstrom": 0.099, "relaxation_settled": true, "thickest_mixed_layer_angstrom": 2.7, "contact_atoms": 74, "contact_atoms_over_3.6_angstrom_from_the_semiconductors": 35, "structure_from_the_learned_potential": {"lattice_angstrom": [[7.841, 0.0, 0.0], [0.0, 11.762, 0.0], [0.593, -2.43, 37.125]], "species": ["Pd", "Pd", "Sc", "Pd", "Sc", "Sc", "Pd", "Pd", "Pd", "Sc", "Sc", "Sc", "Pd", "Si", "Pd", "Si", "Pd", "Sc", "Sc", "Pd", "Sc", "Sc", "Ge", "Pd", "Si", "Sc", "Pd", "Sc", "Sc", "Ge", "Ge", "Ge", "Ge", "Ge", "Si", "Si", "Si", "Si", "Si", "Si", "Si", "Ge", "Ge", "Ge", "Ge", "Ge", "Ge", "Si", "Si", "Si", "Si", "Si", "Si", "Ge", "Ge", "Ge", "Ge", "Ge", "Ge", "Si", "Si", "Si", "Si", "Si", "Si", "Ge", "Ge", "Ge", "Ge", "Ge", "Ge", "Si", "Si", "Si", "Si", "Si", "Si", "Ge", "Ge", "Ge", "Ge", "Ge", "Ge", "Si", "Si", "Si", "Si", "Si", "Si", "Ge", "Ge", "Ge", "Ge", "Ge", "Ge", "Si", "Si", "Si", "Si", "Si", "Si", "Ge", "Ge", "Ge", "Ge", "Ge", "Ge", "Si", "Si", "Si", "Si", "Si", "Si", "Ge", "Ge", "Ge", "Ge", "Ge", "Ge", "Sc", "Sc", "Si", "Si", "Si", "Si", "Sc", "Si", "Sc", "Sc", "Sc", "Sc", "Pd", "Pd", "Pd", "Si", "Pd", "Pd", "Pd", "Sc", "Pd", "Pd", "Sc", "Sc", "Pd", "Pd", "Sc", "Pd", "Sc", "Sc", "Pd", "Sc", "Pd", "Sc", "Pd", "Sc", "Pd", "Sc", "Pd", "Sc", "Pd", "Sc", "Pd", "Sc", "Pd", "Sc", "Pd", "Sc", "Pd", "Sc", "Pd", "Sc", "Pd", "Sc", "Pd"], "cartesian_positions_angstrom": [[3.062, 2.364, -15.962], [0.458, 10.531, -15.874], [5.668, 9.536, -15.8], [3.046, 8.587, -15.836], [5.503, 3.572, -15.572], [3.085, 5.717, -15.713], [5.703, 6.47, -15.668], [0.45, 4.676, -15.559], [5.7, 0.615, -15.667], [0.411, 1.715, -15.355], [3.058, 11.369, -15.472], [0.444, 7.638, -15.293], [3.096, 3.726, -13.724], [5.899, 7.949, -13.634], [2.196, 1.12, -13.444], [1.682, 5.866, -13.436], [4.688, 10.394, -13.368], [7.496, 10.406, -13.271], [6.919, 5.268, -13.168], [4.231, 6.183, -13.099], [4.934, 1.378, -13.018], [2.867, 8.467, -12.831], [7.724, 1.427, -12.533], [0.26, 7.647, -12.323], [4.513, 4.008, -11.83], [1.757, 3.796, -11.374], [6.763, 3.414, -11.276], [2.007, 11.734, -11.044], [5.754, 7.886, -10.894], [0.189, 9.667, -10.644], [4.019, 9.941, -10.654], [3.784, 5.987, -10.51], [7.649, 5.767, -10.484], [3.986, 1.91, -10.446], [0.074, 1.659, -10.117], [5.994, 9.93, -9.145], [2.073, 9.717, -9.104], [1.819, 5.86, -9.117], [5.892, 2.012, -8.99], [2.063, 1.978, -8.942], [5.747, 5.872, -8.978], [5.845, 7.926, -7.68], [1.947, 7.805, -7.667], [2.01, 11.685, -7.639], [1.97, 3.972, -7.605], [5.912, 0.032, -7.625], [5.868, 3.934, -7.574], [3.951, -0.018, -6.242], [3.918, 3.929, -6.213], [3.906, 7.845, -6.264], [0.033, -0.002, -6.253], [0.001, 3.927, -6.227], [-0.028, 7.851, -6.279], [3.921, 1.96, -4.852], [3.921, 5.881, -4.852], [3.921, 9.802, -4.852], [0.0, 1.96, -4.852], [0.0, 5.881, -4.852], [0.0, 9.802, -4.852], [5.881, 9.802, -3.465], [5.881, 1.96, -3.465], [5.881, 5.881, -3.465], [1.96, 9.802, -3.465], [1.96, 1.96, -3.465], [1.96, 5.881, -3.465], [5.881, 0.0, -2.079], [5.881, 3.921, -2.079], [5.881, 7.841, -2.079], [1.96, 0.0, -2.079], [1.96, 3.921, -2.079], [1.96, 7.841, -2.079], [0.0, 7.841, -0.693], [0.0, 0.0, -0.693], [0.0, 3.921, -0.693], [3.921, 7.841, -0.693], [3.921, 0.0, -0.693], [3.921, 3.921, -0.693], [0.0, 9.802, 0.693], [0.0, 1.96, 0.693], [0.0, 5.881, 0.693], [3.921, 9.802, 0.693], [3.921, 1.96, 0.693], [3.921, 5.881, 0.693], [1.96, 5.881, 2.079], [1.96, 9.802, 2.079], [1.96, 1.96, 2.079], [5.881, 5.881, 2.079], [5.881, 9.802, 2.079], [5.881, 1.96, 2.079], [1.96, 7.841, 3.465], [1.96, 0.0, 3.465], [1.96, 3.921, 3.465], [5.881, 7.841, 3.465], [5.881, 0.0, 3.465], [5.881, 3.921, 3.465], [3.921, 3.921, 4.852], [3.921, 7.841, 4.852], [3.921, 0.0, 4.852], [7.841, 3.921, 4.852], [7.841, 7.841, 4.852], [7.841, 0.0, 4.852], [3.939, 5.873, 6.235], [3.931, 9.805, 6.244], [3.887, 1.957, 6.23], [7.812, 5.878, 6.2], [7.799, 9.799, 6.261], [7.865, 1.964, 6.279], [5.849, 2.023, 7.603], [1.93, 5.841, 7.53], [5.897, 5.968, 7.634], [1.958, 9.663, 7.604], [5.84, 9.86, 7.752], [1.979, 1.873, 7.75], [5.938, 4.015, 9.041], [1.991, 3.999, 9.053], [6.06, 0.183, 9.134], [1.754, 7.659, 9.015], [5.877, 7.835, 9.148], [2.288, 11.51, 9.122], [0.05, 9.61, 9.835], [3.873, 1.878, 9.833], [0.392, 0.834, 10.205], [3.721, 7.449, 10.375], [0.03, 3.279, 10.376], [4.021, 4.579, 10.503], [4.432, 10.454, 10.793], [0.94, 8.21, 12.231], [6.19, 7.38, 11.929], [1.303, 5.252, 11.913], [6.346, 1.147, 12.111], [1.518, 11.016, 12.337], [1.271, 2.076, 12.248], [6.448, 4.38, 12.02], [6.794, 10.064, 12.312], [3.694, 0.868, 12.385], [3.878, 3.232, 12.44], [3.871, 6.008, 12.392], [3.32, 8.728, 12.429], [4.778, 10.819, 14.19], [7.595, 6.162, 14.092], [-0.241, 0.198, 14.498], [-0.229, 3.204, 14.346], [2.329, 7.109, 14.516], [2.253, 4.323, 14.474], [5.038, 7.791, 14.545], [7.536, 9.018, 14.622], [5.08, 1.892, 14.625], [5.039, 4.935, 14.515], [2.347, 1.3, 14.685], [2.178, 10.016, 14.816], [3.673, 8.984, 16.805], [6.203, 9.96, 16.752], [3.668, 3.114, 16.879], [6.285, 3.962, 16.859], [1.015, 11.041, 16.965], [3.699, 0.115, 16.816], [6.312, 6.991, 16.8], [1.045, 8.082, 16.926], [1.004, 5.108, 16.749], [3.678, 6.013, 16.806], [6.304, 1.11, 16.837], [1.005, 2.263, 16.859], [2.37, 7.028, 19.138], [4.978, 8.029, 19.074], [2.367, 1.158, 19.193], [5.016, 2.147, 19.208], [7.6, 9.088, 19.143], [2.375, 9.982, 19.173], [5.027, 5.069, 19.094], [7.636, 6.055, 19.136], [7.643, 3.137, 19.279], [2.355, 4.174, 19.137], [5.024, 10.908, 19.108], [7.606, 0.244, 19.439]]}, "structure_relaxed_in_r2scan": {"lattice_angstrom": [[7.841, 0.0, 0.0], [0.0, 11.762, 0.0], [0.593, -2.431, 37.126]], "species": ["Pd", "Pd", "Sc", "Pd", "Sc", "Sc", "Pd", "Pd", "Pd", "Sc", "Sc", "Sc", "Pd", "Si", "Pd", "Si", "Pd", "Sc", "Sc", "Pd", "Sc", "Sc", "Ge", "Pd", "Si", "Sc", "Pd", "Sc", "Sc", "Ge", "Ge", "Ge", "Ge", "Ge", "Si", "Si", "Si", "Si", "Si", "Si", "Si", "Ge", "Ge", "Ge", "Ge", "Ge", "Ge", "Si", "Si", "Si", "Si", "Si", "Si", "Ge", "Ge", "Ge", "Ge", "Ge", "Ge", "Si", "Si", "Si", "Si", "Si", "Si", "Ge", "Ge", "Ge", "Ge", "Ge", "Ge", "Si", "Si", "Si", "Si", "Si", "Si", "Ge", "Ge", "Ge", "Ge", "Ge", "Ge", "Si", "Si", "Si", "Si", "Si", "Si", "Ge", "Ge", "Ge", "Ge", "Ge", "Ge", "Si", "Si", "Si", "Si", "Si", "Si", "Ge", "Ge", "Ge", "Ge", "Ge", "Ge", "Si", "Si", "Si", "Si", "Si", "Si", "Ge", "Ge", "Ge", "Ge", "Ge", "Ge", "Sc", "Sc", "Si", "Si", "Si", "Si", "Sc", "Si", "Sc", "Sc", "Sc", "Sc", "Pd", "Pd", "Pd", "Si", "Pd", "Pd", "Pd", "Sc", "Pd", "Pd", "Sc", "Sc", "Pd", "Pd", "Sc", "Pd", "Sc", "Sc", "Pd", "Sc", "Pd", "Sc", "Pd", "Sc", "Pd", "Sc", "Pd", "Sc", "Pd", "Sc", "Pd", "Sc", "Pd", "Sc", "Pd", "Sc", "Pd", "Sc", "Pd", "Sc", "Pd", "Sc", "Pd"], "cartesian_positions_angstrom": [[3.033, 2.35, -15.966], [0.463, 10.568, -15.869], [5.668, 9.544, -15.799], [3.048, 8.593, -15.839], [5.512, 3.578, -15.558], [3.075, 5.729, -15.726], [5.684, 6.467, -15.625], [0.461, 4.67, -15.51], [5.719, 0.615, -15.652], [0.432, 1.717, -15.394], [3.075, 11.368, -15.482], [0.444, 7.666, -15.29], [3.148, 3.717, -13.75], [5.902, 7.993, -13.606], [2.189, 1.091, -13.431], [1.67, 5.852, -13.423], [4.634, 10.393, -13.296], [7.472, 10.412, -13.28], [6.919, 5.313, -13.165], [4.215, 6.179, -13.102], [4.916, 1.367, -13.044], [2.867, 8.455, -12.852], [7.672, 1.427, -12.594], [0.247, 7.693, -12.31], [4.512, 4.012, -11.822], [1.766, 3.742, -11.453], [6.76, 3.428, -11.343], [2.006, 11.727, -11.057], [5.696, 7.84, -10.899], [0.179, 9.665, -10.627], [4.012, 9.94, -10.63], [3.763, 5.983, -10.512], [7.657, 5.744, -10.492], [4.014, 1.886, -10.458], [0.07, 1.676, -10.175], [5.982, 9.917, -9.132], [2.06, 9.718, -9.094], [1.809, 5.872, -9.104], [5.91, 1.97, -8.978], [2.053, 2.008, -8.954], [5.758, 5.84, -8.971], [5.86, 7.901, -7.683], [1.957, 7.811, -7.657], [2.002, 11.697, -7.655], [1.964, 3.986, -7.604], [5.907, 0.011, -7.609], [5.867, 3.908, -7.581], [3.938, -0.019, -6.238], [3.915, 3.926, -6.213], [3.921, 7.844, -6.259], [0.036, -0.002, -6.25], [-0.002, 3.926, -6.228], [-0.018, 7.851, -6.272], [3.921, 1.96, -4.852], [3.921, 5.881, -4.852], [3.921, 9.802, -4.852], [0.0, 1.96, -4.852], [0.0, 5.881, -4.852], [0.0, 9.802, -4.852], [5.881, 9.802, -3.465], [5.881, 1.96, -3.465], [5.881, 5.881, -3.465], [1.96, 9.802, -3.465], [1.96, 1.96, -3.465], [1.96, 5.881, -3.465], [5.881, 0.0, -2.079], [5.881, 3.921, -2.079], [5.881, 7.841, -2.079], [1.96, 0.0, -2.079], [1.96, 3.921, -2.079], [1.96, 7.841, -2.079], [0.0, 7.841, -0.693], [0.0, 0.0, -0.693], [0.0, 3.921, -0.693], [3.921, 7.841, -0.693], [3.921, 0.0, -0.693], [3.921, 3.921, -0.693], [0.0, 9.802, 0.693], [0.0, 1.96, 0.693], [0.0, 5.881, 0.693], [3.921, 9.802, 0.693], [3.921, 1.96, 0.693], [3.921, 5.881, 0.693], [1.96, 5.881, 2.079], [1.96, 9.802, 2.079], [1.96, 1.96, 2.079], [5.881, 5.881, 2.079], [5.881, 9.802, 2.079], [5.881, 1.96, 2.079], [1.96, 7.841, 3.465], [1.96, 0.0, 3.465], [1.96, 3.921, 3.465], [5.881, 7.841, 3.465], [5.881, 0.0, 3.465], [5.881, 3.921, 3.465], [3.921, 3.921, 4.852], [3.921, 7.841, 4.852], [3.921, 0.0, 4.852], [7.841, 3.921, 4.852], [7.841, 7.841, 4.852], [7.841, 0.0, 4.852], [3.948, 5.868, 6.231], [3.954, 9.819, 6.25], [3.923, 1.962, 6.223], [7.818, 5.876, 6.201], [7.824, 9.797, 6.26], [7.882, 1.968, 6.278], [5.886, 2.01, 7.616], [1.945, 5.842, 7.524], [5.901, 5.965, 7.635], [1.985, 9.664, 7.595], [5.871, 9.832, 7.733], [2.016, 1.905, 7.702], [5.928, 4.017, 9.053], [1.991, 4.004, 9.078], [6.049, 0.143, 9.154], [1.758, 7.663, 8.992], [5.881, 7.826, 9.177], [2.249, 11.541, 9.128], [0.075, 9.525, 9.917], [3.894, 1.84, 9.82], [0.337, 0.778, 10.247], [3.692, 7.61, 10.394], [0.026, 3.24, 10.37], [4.007, 4.471, 10.52], [4.393, 10.485, 10.835], [0.864, 8.187, 12.281], [6.127, 7.426, 11.958], [1.255, 5.313, 11.902], [6.317, 1.109, 12.16], [1.474, 11.027, 12.414], [1.239, 2.112, 12.217], [6.403, 4.372, 11.901], [6.76, 10.073, 12.355], [3.662, 0.881, 12.388], [3.874, 3.22, 12.499], [3.828, 6.013, 12.253], [3.252, 8.757, 12.471], [4.75, 10.809, 14.198], [7.543, 6.174, 14.014], [-0.278, 0.169, 14.573], [-0.269, 3.223, 14.378], [2.294, 7.091, 14.528], [2.206, 4.325, 14.47], [4.999, 7.786, 14.545], [7.52, 9.002, 14.673], [5.065, 1.876, 14.645], [4.993, 4.942, 14.474], [2.31, 1.311, 14.69], [2.175, 10.003, 14.836], [3.676, 8.975, 16.81], [6.19, 10.001, 16.771], [3.664, 3.128, 16.85], [6.283, 3.97, 16.855], [0.997, 11.051, 16.987], [3.673, 0.112, 16.834], [6.306, 6.97, 16.804], [1.059, 8.068, 16.95], [1.008, 5.094, 16.792], [3.673, 6.019, 16.791], [6.277, 1.128, 16.872], [0.991, 2.244, 16.873], [2.377, 7.033, 19.146], [4.989, 8.044, 19.078], [2.371, 1.177, 19.173], [5.007, 2.166, 19.217], [7.594, 9.097, 19.138], [2.383, 9.965, 19.174], [5.026, 5.08, 19.086], [7.636, 6.064, 19.155], [7.634, 3.144, 19.316], [2.348, 4.181, 19.111], [5.02, 10.92, 19.124], [7.609, 0.282, 19.462]]}}, {"contact_face": "(111)", "contact_strains_percent": [1.0, -2.8], "area_angstrom2": 92.2, "formula": "Ge48Pd30Sc35Si48", "electron_barrier_eV": 0.1, "hole_barrier_eV": 0.94, "interface_energy_J_per_m2": 0.36, "k_mesh": [4, 2, 1], "largest_force_eV_per_angstrom": 0.066, "relaxation_settled": true, "thickest_mixed_layer_angstrom": 0.0, "contact_atoms": 65, "contact_atoms_over_3.6_angstrom_from_the_semiconductors": 35, "structure_from_the_learned_potential": {"lattice_angstrom": [[-7.841, 0.0, 0.0], [-3.921, -11.762, 0.0], [0.175, 3.544, 34.562]], "species": ["Pd", "Pd", "Pd", "Pd", "Pd", "Sc", "Sc", "Sc", "Sc", "Sc", "Pd", "Pd", "Pd", "Pd", "Pd", "Sc", "Sc", "Sc", "Sc", "Sc", "Ge", "Ge", "Ge", "Ge", "Ge", "Ge", "Si", "Si", "Si", "Si", "Si", "Si", "Ge", "Ge", "Ge", "Ge", "Ge", "Ge", "Si", "Si", "Si", "Si", "Si", "Si", "Ge", "Ge", "Ge", "Ge", "Ge", "Ge", "Si", "Si", "Si", "Si", "Si", "Si", "Ge", "Ge", "Ge", "Ge", "Ge", "Ge", "Si", "Si", "Si", "Si", "Si", "Si", "Ge", "Ge", "Ge", "Ge", "Ge", "Ge", "Si", "Si", "Si", "Si", "Si", "Si", "Ge", "Ge", "Ge", "Ge", "Ge", "Ge", "Si", "Si", "Si", "Si", "Si", "Si", "Ge", "Ge", "Ge", "Ge", "Ge", "Ge", "Si", "Si", "Si", "Si", "Si", "Si", "Ge", "Ge", "Ge", "Ge", "Ge", "Ge", "Si", "Si", "Si", "Si", "Si", "Si", "Sc", "Sc", "Sc", "Sc", "Sc", "Pd", "Pd", "Pd", "Pd", "Pd", "Sc", "Sc", "Sc", "Sc", "Sc", "Pd", "Pd", "Pd", "Pd", "Pd", "Sc", "Sc", "Sc", "Sc", "Sc", "Pd", "Pd", "Pd", "Pd", "Pd", "Sc", "Sc", "Sc", "Sc", "Sc", "Pd", "Pd", "Pd", "Pd", "Pd", "Sc", "Sc", "Sc", "Sc", "Sc"], "cartesian_positions_angstrom": [[-9.874, -10.2, -14.423], [-2.068, -5.468, -14.484], [-2.016, -0.722, -14.437], [-5.942, -3.196, -14.457], [-5.799, -7.846, -14.274], [-7.339, -5.519, -13.468], [-7.316, -10.168, -13.441], [-3.357, -3.069, -13.495], [-7.272, -0.861, -13.488], [-3.127, -7.832, -13.046], [-4.514, -10.2, -12.788], [-4.546, -5.484, -12.825], [-4.528, -0.806, -12.83], [-8.455, -3.115, -12.838], [-8.352, -7.846, -12.481], [-5.86, -7.835, -11.376], [-5.897, -3.852, -11.166], [-1.969, -0.051, -11.136], [-9.863, -11.537, -10.872], [-2.015, -4.124, -10.863], [-7.834, -5.992, -10.615], [-7.831, -9.679, -10.601], [-7.845, -1.914, -10.602], [-3.926, -1.998, -10.604], [-3.915, -9.533, -10.445], [-3.92, -6.126, -10.469], [-5.907, -5.946, -9.065], [-5.905, -9.732, -9.054], [-5.876, -1.952, -9.048], [-9.747, -9.654, -9.026], [-9.755, -6.029, -9.037], [-1.957, -1.971, -9.045], [-9.793, -11.707, -7.665], [-1.952, -3.981, -7.666], [-5.882, -3.943, -7.665], [-5.882, -11.742, -7.662], [-5.901, -7.838, -7.576], [-9.785, -7.838, -7.524], [-7.827, -7.839, -6.19], [-7.84, -3.921, -6.266], [-3.938, -7.839, -6.216], [-3.916, -3.924, -6.272], [-3.92, 0.002, -6.265], [0.005, 0.005, -6.272], [-7.841, -5.881, -4.852], [-7.841, -1.96, -4.852], [-3.921, -5.881, -4.852], [-3.921, -1.96, -4.852], [-7.841, -9.802, -4.852], [-3.921, -9.802, -4.852], [-5.881, -9.802, -3.465], [-5.881, -5.881, -3.465], [-9.802, -9.802, -3.465], [-1.96, -5.881, -3.465], [-1.96, -1.96, -3.465], [-5.881, -1.96, -3.465], [-5.881, -7.841, -2.079], [-5.881, -3.921, -2.079], [-9.802, -7.841, -2.079], [-1.96, -3.921, -2.079], [-5.881, -11.762, -2.079], [-9.802, -11.762, -2.079], [-3.921, -11.762, -0.693], [-3.921, -7.841, -0.693], [-7.841, -11.762, -0.693], [-7.841, -7.841, -0.693], [-7.841, -3.921, -0.693], [-3.921, -3.921, -0.693], [-3.921, -9.802, 0.693], [-3.921, -5.881, 0.693], [-7.841, -9.802, 0.693], [-7.841, -5.881, 0.693], [-7.841, -1.96, 0.693], [-3.921, -1.96, 0.693], [-5.881, -1.96, 2.079], [-9.802, -9.802, 2.079], [-1.96, -1.96, 2.079], [-5.881, -9.802, 2.079], [-5.881, -5.881, 2.079], [-1.96, -5.881, 2.079], [-9.802, -11.762, 3.465], [-9.802, -7.841, 3.465], [-5.881, -11.762, 3.465], [-5.881, -7.841, 3.465], [-5.881, -3.921, 3.465], [-1.96, -3.921, 3.465], [-3.921, -3.921, 4.852], [-7.841, -11.762, 4.852], [-7.841, -3.921, 4.852], [-3.921, -11.762, 4.852], [-3.921, -7.841, 4.852], [-7.841, -7.841, 4.852], [-3.904, -1.962, 6.203], [-7.846, -9.807, 6.268], [-7.863, -1.962, 6.178], [-3.918, -9.803, 6.266], [-3.922, -5.875, 6.271], [-7.839, -5.88, 6.269], [-5.902, -1.964, 7.501], [-1.946, -1.969, 7.569], [-5.882, -5.83, 7.682], [-9.806, -9.854, 7.68], [-5.881, -9.833, 7.668], [-1.958, -5.855, 7.675], [-5.922, -3.754, 9.012], [-5.93, -0.166, 9.001], [-5.893, -7.849, 9.021], [-9.811, -7.843, 9.027], [-1.926, -0.088, 9.025], [-1.913, -3.842, 9.041], [-3.921, -3.676, 10.484], [-3.926, -0.262, 10.466], [-3.93, -7.814, 10.634], [-7.858, -7.871, 10.638], [-7.849, -0.144, 10.638], [-7.827, -3.782, 10.671], [-5.791, -5.67, 10.83], [-9.73, -10.038, 10.864], [-5.907, -9.756, 11.12], [-1.992, -5.924, 11.141], [-2.015, -1.965, 11.354], [-7.38, -1.949, 12.375], [-7.342, -6.624, 12.729], [-3.408, -9.015, 12.738], [-7.339, -11.359, 12.716], [-3.396, -4.299, 12.751], [-4.786, -1.957, 12.957], [-8.456, -8.902, 13.427], [-4.55, -6.749, 13.435], [-4.514, -11.404, 13.403], [-8.425, -4.256, 13.442], [-2.123, -1.945, 14.244], [-9.817, -6.578, 14.407], [-5.889, -9.088, 14.39], [-5.848, -4.326, 14.426], [-9.798, -11.335, 14.368], [-7.168, -11.388, 15.366], [-3.208, -9.028, 15.416], [-7.142, -6.624, 15.419], [-3.222, -4.281, 15.41], [-7.198, -1.958, 15.254], [-8.431, -8.978, 16.254], [-4.514, -6.689, 16.247], [-8.392, -4.276, 16.363], [-4.61, -1.948, 16.004], [-4.532, -11.405, 16.251], [-1.962, -1.988, 17.238], [-9.738, -11.407, 17.218], [-5.822, -9.006, 17.253], [-9.752, -6.597, 17.287], [-5.767, -4.27, 17.267], [-7.137, -11.324, 18.257], [-3.215, -9.022, 18.25], [-7.117, -6.606, 18.263], [-3.122, -4.3, 18.519], [-7.174, -1.966, 18.154], [-8.356, -4.288, 19.257], [-4.523, -1.971, 19.098], [-4.508, -11.386, 19.077], [-8.434, -8.981, 19.084], [-4.489, -6.623, 19.145]]}, "structure_relaxed_in_r2scan": {"lattice_angstrom": [[-7.841, 0.0, 0.0], [-3.921, -11.762, 0.0], [0.261, 3.552, 34.583]], "species": ["Pd", "Pd", "Pd", "Pd", "Pd", "Sc", "Sc", "Sc", "Sc", "Sc", "Pd", "Pd", "Pd", "Pd", "Pd", "Sc", "Sc", "Sc", "Sc", "Sc", "Ge", "Ge", "Ge", "Ge", "Ge", "Ge", "Si", "Si", "Si", "Si", "Si", "Si", "Ge", "Ge", "Ge", "Ge", "Ge", "Ge", "Si", "Si", "Si", "Si", "Si", "Si", "Ge", "Ge", "Ge", "Ge", "Ge", "Ge", "Si", "Si", "Si", "Si", "Si", "Si", "Ge", "Ge", "Ge", "Ge", "Ge", "Ge", "Si", "Si", "Si", "Si", "Si", "Si", "Ge", "Ge", "Ge", "Ge", "Ge", "Ge", "Si", "Si", "Si", "Si", "Si", "Si", "Ge", "Ge", "Ge", "Ge", "Ge", "Ge", "Si", "Si", "Si", "Si", "Si", "Si", "Ge", "Ge", "Ge", "Ge", "Ge", "Ge", "Si", "Si", "Si", "Si", "Si", "Si", "Ge", "Ge", "Ge", "Ge", "Ge", "Ge", "Si", "Si", "Si", "Si", "Si", "Si", "Sc", "Sc", "Sc", "Sc", "Sc", "Pd", "Pd", "Pd", "Pd", "Pd", "Sc", "Sc", "Sc", "Sc", "Sc", "Pd", "Pd", "Pd", "Pd", "Pd", "Sc", "Sc", "Sc", "Sc", "Sc", "Pd", "Pd", "Pd", "Pd", "Pd", "Sc", "Sc", "Sc", "Sc", "Sc", "Pd", "Pd", "Pd", "Pd", "Pd", "Sc", "Sc", "Sc", "Sc", "Sc"], "cartesian_positions_angstrom": [[-9.893, -10.212, -14.443], [-2.095, -5.467, -14.503], [-2.033, -0.711, -14.428], [-5.959, -3.213, -14.452], [-5.782, -7.853, -14.262], [-7.352, -5.556, -13.5], [-7.334, -10.125, -13.47], [-3.376, -3.052, -13.514], [-7.29, -0.884, -13.504], [-3.11, -7.835, -13.074], [-4.486, -10.218, -12.811], [-4.523, -5.481, -12.853], [-4.536, -0.793, -12.842], [-8.468, -3.13, -12.852], [-8.37, -7.842, -12.441], [-5.835, -7.83, -11.353], [-5.91, -3.858, -11.232], [-1.988, -0.052, -11.212], [-9.88, -11.59, -10.87], [-2.028, -4.079, -10.864], [-7.81, -5.97, -10.606], [-7.806, -9.703, -10.592], [-7.854, -1.913, -10.614], [-3.931, -2.005, -10.611], [-3.919, -9.571, -10.455], [-3.924, -6.083, -10.476], [-5.9, -5.931, -9.048], [-5.899, -9.746, -9.038], [-5.876, -1.983, -9.028], [-9.742, -9.67, -9.031], [-9.748, -6.008, -9.038], [-1.954, -1.934, -9.023], [-9.795, -11.723, -7.67], [-1.957, -3.959, -7.67], [-5.89, -3.95, -7.638], [-5.885, -11.729, -7.634], [-5.886, -7.836, -7.585], [-9.778, -7.838, -7.544], [-7.817, -7.84, -6.196], [-7.852, -3.919, -6.255], [-3.93, -7.84, -6.219], [-3.916, -3.923, -6.265], [-3.929, -0.002, -6.254], [0.009, 0.001, -6.263], [-7.841, -5.881, -4.852], [-7.841, -1.96, -4.852], [-3.921, -5.881, -4.852], [-3.921, -1.96, -4.852], [-7.841, -9.802, -4.852], [-3.921, -9.802, -4.852], [-5.881, -9.802, -3.465], [-5.881, -5.881, -3.465], [-9.802, -9.802, -3.465], [-1.96, -5.881, -3.465], [-1.96, -1.96, -3.465], [-5.881, -1.96, -3.465], [-5.881, -7.841, -2.079], [-5.881, -3.921, -2.079], [-9.802, -7.841, -2.079], [-1.96, -3.921, -2.079], [-5.881, -11.762, -2.079], [-9.802, -11.762, -2.079], [-3.921, -11.762, -0.693], [-3.921, -7.841, -0.693], [-7.841, -11.762, -0.693], [-7.841, -7.841, -0.693], [-7.841, -3.921, -0.693], [-3.921, -3.921, -0.693], [-3.921, -9.802, 0.693], [-3.921, -5.881, 0.693], [-7.841, -9.802, 0.693], [-7.841, -5.881, 0.693], [-7.841, -1.96, 0.693], [-3.921, -1.96, 0.693], [-5.881, -1.96, 2.079], [-9.802, -9.802, 2.079], [-1.96, -1.96, 2.079], [-5.881, -9.802, 2.079], [-5.881, -5.881, 2.079], [-1.96, -5.881, 2.079], [-9.802, -11.762, 3.465], [-9.802, -7.841, 3.465], [-5.881, -11.762, 3.465], [-5.881, -7.841, 3.465], [-5.881, -3.921, 3.465], [-1.96, -3.921, 3.465], [-3.921, -3.921, 4.852], [-7.841, -11.762, 4.852], [-7.841, -3.921, 4.852], [-3.921, -11.762, 4.852], [-3.921, -7.841, 4.852], [-7.841, -7.841, 4.852], [-3.921, -1.961, 6.217], [-7.854, -9.805, 6.267], [-7.866, -1.961, 6.189], [-3.914, -9.801, 6.262], [-3.929, -5.877, 6.268], [-7.833, -5.882, 6.263], [-5.916, -1.964, 7.538], [-1.958, -1.966, 7.574], [-5.884, -5.851, 7.674], [-9.808, -9.832, 7.676], [-5.882, -9.84, 7.641], [-1.959, -5.846, 7.644], [-5.954, -3.779, 9.032], [-5.96, -0.142, 9.024], [-5.885, -7.874, 9.019], [-9.805, -7.808, 9.027], [-1.934, -0.071, 9.025], [-1.927, -3.857, 9.033], [-3.934, -3.696, 10.484], [-3.945, -0.251, 10.469], [-3.919, -7.815, 10.666], [-7.831, -7.863, 10.666], [-7.87, -0.114, 10.657], [-7.869, -3.818, 10.677], [-5.762, -5.734, 10.804], [-9.681, -9.951, 10.812], [-5.897, -9.789, 11.122], [-1.986, -5.898, 11.142], [-2.052, -1.967, 11.302], [-7.351, -1.96, 12.295], [-7.359, -6.588, 12.717], [-3.433, -9.071, 12.716], [-7.399, -11.328, 12.712], [-3.446, -4.317, 12.754], [-4.808, -1.954, 12.991], [-8.456, -8.875, 13.431], [-4.541, -6.779, 13.436], [-4.532, -11.46, 13.425], [-8.449, -4.213, 13.465], [-2.157, -1.942, 14.22], [-9.818, -6.562, 14.401], [-5.891, -9.108, 14.379], [-5.85, -4.342, 14.425], [-9.808, -11.331, 14.374], [-7.17, -11.386, 15.375], [-3.201, -9.031, 15.415], [-7.138, -6.617, 15.426], [-3.208, -4.273, 15.43], [-7.198, -1.964, 15.283], [-8.423, -8.972, 16.259], [-4.506, -6.686, 16.243], [-8.38, -4.277, 16.381], [-4.62, -1.942, 15.98], [-4.53, -11.406, 16.266], [-1.954, -1.983, 17.234], [-9.714, -11.401, 17.226], [-5.799, -9.003, 17.257], [-9.731, -6.604, 17.285], [-5.733, -4.268, 17.274], [-7.102, -11.322, 18.259], [-3.177, -9.035, 18.245], [-7.074, -6.607, 18.251], [-3.063, -4.305, 18.542], [-7.143, -1.966, 18.149], [-8.307, -4.281, 19.242], [-4.492, -1.975, 19.085], [-4.463, -11.391, 19.075], [-8.395, -8.973, 19.088], [-4.442, -6.62, 19.138]]}}, {"contact_face": "(110)", "contact_strains_percent": [4.8, -4.3], "area_angstrom2": 76.9, "formula": "Ge45Pd30Sc31Si40", "electron_barrier_eV": 0.37, "hole_barrier_eV": 0.67, "interface_energy_J_per_m2": 0.31, "rough_electron_barriers_at_the_semiconductors_upper_and_lower_faces_from_the_field_in_its_middle_eV": [0.44, 0.29], "depth_of_the_deepest_atom_whose_bonding_differs_from_the_bulks_angstrom": 4.2, "k_mesh": [6, 2, 1], "largest_force_eV_per_angstrom": 0.085, "relaxation_settled": true, "thickest_mixed_layer_angstrom": 2.8, "contact_atoms": 61, "contact_atoms_over_3.6_angstrom_from_the_semiconductors": 34, "structure_from_the_learned_potential": {"lattice_angstrom": [[3.921, 3.921, 0.0], [-11.762, 7.841, 0.0], [-0.789, 0.885, 37.557]], "species": ["Pd", "Pd", "Sc", "Sc", "Sc", "Pd", "Pd", "Pd", "Sc", "Sc", "Ge", "Ge", "Pd", "Sc", "Pd", "Sc", "Sc", "Pd", "Pd", "Pd", "Ge", "Ge", "Ge", "Sc", "Sc", "Si", "Si", "Si", "Si", "Si", "Ge", "Ge", "Ge", "Ge", "Ge", "Si", "Si", "Si", "Si", "Si", "Ge", "Ge", "Ge", "Ge", "Ge", "Si", "Si", "Si", "Si", "Si", "Ge", "Ge", "Ge", "Ge", "Ge", "Si", "Si", "Si", "Si", "Si", "Ge", "Ge", "Ge", "Ge", "Ge", "Si", "Si", "Si", "Si", "Si", "Ge", "Ge", "Ge", "Ge", "Ge", "Si", "Si", "Si", "Si", "Si", "Ge", "Ge", "Ge", "Ge", "Ge", "Si", "Si", "Si", "Si", "Si", "Ge", "Ge", "Ge", "Ge", "Ge", "Si", "Si", "Si", "Si", "Si", "Ge", "Ge", "Ge", "Ge", "Sc", "Ge", "Sc", "Sc", "Sc", "Pd", "Sc", "Sc", "Pd", "Pd", "Pd", "Pd", "Pd", "Pd", "Pd", "Sc", "Pd", "Pd", "Sc", "Sc", "Sc", "Sc", "Sc", "Pd", "Sc", "Pd", "Sc", "Pd", "Sc", "Pd", "Sc", "Pd", "Sc", "Pd", "Sc", "Pd", "Sc", "Pd", "Sc", "Pd", "Sc", "Pd"], "cartesian_positions_angstrom": [[-2.88, 2.969, -14.463], [-5.374, 8.311, -14.492], [-10.388, 7.093, -14.47], [2.123, 3.851, -14.381], [-4.084, 5.664, -14.246], [-8.37, 9.093, -14.309], [0.268, 1.768, -14.214], [-1.952, 7.41, -14.278], [-7.328, 6.409, -13.968], [-0.822, 4.853, -13.969], [-3.669, 7.941, -12.453], [-4.216, 3.606, -12.324], [-8.052, 11.423, -12.205], [-1.761, 2.274, -12.039], [0.799, 3.446, -12.015], [-9.537, 8.698, -11.88], [-6.247, 8.873, -11.929], [-5.362, 5.904, -11.691], [-2.583, 5.698, -11.692], [-7.942, 6.268, -10.873], [-0.222, 5.269, -10.812], [0.076, 1.488, -10.308], [-7.896, 10.013, -10.156], [-3.962, 4.076, -9.642], [-3.94, 7.609, -9.683], [-6.076, 5.944, -9.265], [-5.707, 9.933, -9.18], [-1.919, 5.84, -9.145], [-2.01, 1.948, -9.156], [-9.842, 9.752, -8.862], [-5.926, 7.891, -7.71], [-1.886, 3.903, -7.646], [-5.895, 3.999, -7.61], [1.897, 3.97, -7.646], [-9.76, 7.785, -7.548], [-0.023, -0.004, -6.258], [-3.967, 7.829, -6.266], [-7.808, 7.847, -6.22], [0.008, 3.928, -6.211], [-3.892, 3.928, -6.264], [0.0, 1.96, -4.852], [-7.841, 5.881, -4.852], [-7.841, 9.802, -4.852], [0.0, 5.881, -4.852], [-3.921, 5.881, -4.852], [-5.881, 9.802, -3.465], [-1.96, 5.881, -3.465], [-5.881, 5.881, -3.465], [1.96, 1.96, -3.465], [-1.96, 1.96, -3.465], [-9.802, 7.841, -2.079], [-5.881, 3.921, -2.079], [-5.881, 7.841, -2.079], [1.96, 3.921, -2.079], [-1.96, 3.921, -2.079], [-3.921, 7.841, -0.693], [0.0, 3.921, -0.693], [-3.921, 3.921, -0.693], [-7.841, 7.841, -0.693], [0.0, 0.0, -0.693], [-7.841, 5.881, 0.693], [0.0, 5.881, 0.693], [-3.921, 5.881, 0.693], [-7.841, 9.802, 0.693], [0.0, 1.96, 0.693], [-1.96, 5.881, 2.079], [1.96, 1.96, 2.079], [-1.96, 1.96, 2.079], [-5.881, 5.881, 2.079], [-5.881, 9.802, 2.079], [-5.881, 3.921, 3.465], [1.96, 3.921, 3.465], [-1.96, 3.921, 3.465], [-5.881, 7.841, 3.465], [-9.802, 7.841, 3.465], [0.0, 3.921, 4.852], [-7.841, 7.841, 4.852], [0.0, 0.0, 4.852], [-3.921, 3.921, 4.852], [-3.921, 7.841, 4.852], [0.041, 5.884, 6.222], [-7.843, 9.798, 6.262], [0.022, 1.941, 6.25], [-3.937, 5.894, 6.222], [-7.887, 5.881, 6.256], [-1.942, 5.931, 7.547], [-5.908, 5.919, 7.603], [-1.933, 1.88, 7.643], [-9.794, 9.748, 7.673], [-5.917, 9.814, 7.711], [-1.847, 3.952, 8.833], [-5.871, 3.958, 8.954], [-5.989, 7.815, 9.065], [1.948, 3.829, 9.095], [-9.846, 7.844, 9.153], [-3.758, 3.978, 10.198], [-3.964, 7.786, 10.337], [-0.068, 3.93, 10.43], [3.861, 3.929, 10.584], [-7.899, 7.777, 10.6], [-3.616, 5.847, 11.713], [0.367, 5.982, 11.67], [-0.764, 2.071, 11.834], [-8.086, 5.675, 11.904], [-5.668, 4.018, 12.12], [-7.863, 9.78, 12.004], [-11.101, 8.088, 13.661], [-1.774, 5.098, 13.75], [-7.844, 7.63, 13.774], [-5.881, 9.493, 13.854], [1.431, 4.706, 13.882], [-4.633, 6.631, 14.149], [-3.829, 3.206, 14.115], [-6.944, 5.092, 14.148], [-9.196, 10.05, 14.169], [-0.5, 2.742, 14.258], [-9.559, 7.737, 16.094], [-0.225, 5.002, 16.221], [2.998, 4.404, 16.216], [-5.458, 3.891, 16.139], [-3.215, 5.553, 16.212], [-6.476, 7.14, 16.217], [-7.563, 9.701, 16.291], [-4.488, 9.061, 16.346], [-2.226, 3.067, 16.382], [1.015, 2.471, 16.421], [-4.822, 6.465, 18.438], [-2.907, 8.482, 18.687], [-1.741, 5.654, 18.607], [-3.72, 3.704, 18.624], [-7.972, 7.273, 18.608], [-6.0, 9.168, 18.657], [-11.106, 7.999, 18.631], [-9.135, 10.004, 18.633], [1.364, 4.851, 18.692], [-0.606, 2.879, 18.668], [-5.194, 4.21, 20.88], [-3.208, 6.15, 21.082], [-1.99, 3.423, 21.042], [-0.191, 5.54, 20.959], [-4.405, 8.811, 20.98], [-6.427, 6.912, 20.994], [-7.662, 9.514, 20.913], [-9.506, 7.477, 20.935], [1.03, 2.489, 20.913], [2.944, 4.532, 20.891]]}, "structure_relaxed_in_r2scan": {"lattice_angstrom": [[3.921, 3.921, 0.0], [-11.762, 7.841, 0.0], [-0.816, 0.947, 37.575]], "species": ["Pd", "Pd", "Sc", "Sc", "Sc", "Pd", "Pd", "Pd", "Sc", "Sc", "Ge", "Ge", "Pd", "Sc", "Pd", "Sc", "Sc", "Pd", "Pd", "Pd", "Ge", "Ge", "Ge", "Sc", "Sc", "Si", "Si", "Si", "Si", "Si", "Ge", "Ge", "Ge", "Ge", "Ge", "Si", "Si", "Si", "Si", "Si", "Ge", "Ge", "Ge", "Ge", "Ge", "Si", "Si", "Si", "Si", "Si", "Ge", "Ge", "Ge", "Ge", "Ge", "Si", "Si", "Si", "Si", "Si", "Ge", "Ge", "Ge", "Ge", "Ge", "Si", "Si", "Si", "Si", "Si", "Ge", "Ge", "Ge", "Ge", "Ge", "Si", "Si", "Si", "Si", "Si", "Ge", "Ge", "Ge", "Ge", "Ge", "Si", "Si", "Si", "Si", "Si", "Ge", "Ge", "Ge", "Ge", "Ge", "Si", "Si", "Si", "Si", "Si", "Ge", "Ge", "Ge", "Ge", "Sc", "Ge", "Sc", "Sc", "Sc", "Pd", "Sc", "Sc", "Pd", "Pd", "Pd", "Pd", "Pd", "Pd", "Pd", "Sc", "Pd", "Pd", "Sc", "Sc", "Sc", "Sc", "Sc", "Pd", "Sc", "Pd", "Sc", "Pd", "Sc", "Pd", "Sc", "Pd", "Sc", "Pd", "Sc", "Pd", "Sc", "Pd", "Sc", "Pd", "Sc", "Pd"], "cartesian_positions_angstrom": [[-2.9, 3.09, -14.437], [-5.212, 8.269, -14.484], [-10.318, 7.076, -14.53], [2.182, 3.846, -14.32], [-4.042, 5.658, -14.231], [-8.294, 9.107, -14.269], [0.307, 1.728, -14.173], [-2.021, 7.504, -14.351], [-7.254, 6.402, -13.987], [-0.786, 4.898, -13.981], [-3.625, 7.928, -12.376], [-4.343, 3.588, -12.296], [-8.038, 11.338, -12.07], [-1.843, 2.279, -12.032], [0.717, 3.478, -12.031], [-9.624, 8.791, -11.963], [-6.184, 8.937, -11.994], [-5.493, 5.771, -11.649], [-2.661, 5.64, -11.659], [-7.974, 6.567, -10.734], [-0.31, 5.284, -10.811], [0.074, 1.581, -10.308], [-7.888, 9.575, -10.113], [-3.967, 4.004, -9.592], [-3.94, 7.701, -9.684], [-6.04, 5.963, -9.261], [-5.746, 9.929, -9.153], [-1.984, 5.847, -9.125], [-1.95, 1.99, -9.126], [-9.853, 9.744, -8.858], [-5.922, 7.889, -7.691], [-1.895, 3.917, -7.621], [-5.907, 4.016, -7.602], [1.911, 3.983, -7.672], [-9.82, 7.783, -7.543], [-0.05, -0.005, -6.237], [-3.973, 7.827, -6.247], [-7.837, 7.843, -6.23], [0.021, 3.928, -6.215], [-3.903, 3.928, -6.25], [0.0, 1.96, -4.852], [-7.841, 5.881, -4.852], [-7.841, 9.802, -4.852], [0.0, 5.881, -4.852], [-3.921, 5.881, -4.852], [-5.881, 9.802, -3.465], [-1.96, 5.881, -3.465], [-5.881, 5.881, -3.465], [1.96, 1.96, -3.465], [-1.96, 1.96, -3.465], [-9.802, 7.841, -2.079], [-5.881, 3.921, -2.079], [-5.881, 7.841, -2.079], [1.96, 3.921, -2.079], [-1.96, 3.921, -2.079], [-3.921, 7.841, -0.693], [0.0, 3.921, -0.693], [-3.921, 3.921, -0.693], [-7.841, 7.841, -0.693], [0.0, 0.0, -0.693], [-7.841, 5.881, 0.693], [0.0, 5.881, 0.693], [-3.921, 5.881, 0.693], [-7.841, 9.802, 0.693], [0.0, 1.96, 0.693], [-1.96, 5.881, 2.079], [1.96, 1.96, 2.079], [-1.96, 1.96, 2.079], [-5.881, 5.881, 2.079], [-5.881, 9.802, 2.079], [-5.881, 3.921, 3.465], [1.96, 3.921, 3.465], [-1.96, 3.921, 3.465], [-5.881, 7.841, 3.465], [-9.802, 7.841, 3.465], [0.0, 3.921, 4.852], [-7.841, 7.841, 4.852], [0.0, 0.0, 4.852], [-3.921, 3.921, 4.852], [-3.921, 7.841, 4.852], [0.035, 5.887, 6.216], [-7.836, 9.799, 6.258], [0.016, 1.943, 6.242], [-3.929, 5.895, 6.22], [-7.875, 5.881, 6.253], [-1.94, 5.941, 7.55], [-5.894, 5.916, 7.602], [-1.94, 1.896, 7.627], [-9.794, 9.757, 7.649], [-5.902, 9.815, 7.696], [-1.854, 3.957, 8.832], [-5.868, 3.964, 8.972], [-5.963, 7.823, 9.054], [1.945, 3.842, 9.066], [-9.826, 7.851, 9.127], [-3.755, 3.996, 10.207], [-3.949, 7.8, 10.351], [-0.065, 3.919, 10.406], [3.868, 3.927, 10.532], [-7.875, 7.801, 10.568], [-3.561, 5.863, 11.742], [0.416, 5.967, 11.64], [-0.798, 2.046, 11.802], [-8.06, 5.705, 11.887], [-5.623, 4.035, 12.221], [-7.891, 9.809, 11.968], [-11.105, 8.103, 13.672], [-1.816, 5.122, 13.835], [-7.844, 7.652, 13.783], [-5.913, 9.536, 13.818], [1.393, 4.607, 13.902], [-4.654, 6.622, 14.195], [-3.766, 3.098, 14.097], [-6.999, 5.129, 14.138], [-9.156, 10.04, 14.143], [-0.597, 2.707, 14.236], [-9.564, 7.741, 16.044], [-0.22, 4.93, 16.24], [2.964, 4.368, 16.222], [-5.472, 3.878, 16.101], [-3.204, 5.482, 16.227], [-6.521, 7.178, 16.212], [-7.572, 9.717, 16.333], [-4.496, 9.058, 16.348], [-2.25, 3.026, 16.435], [0.984, 2.414, 16.41], [-4.845, 6.446, 18.375], [-2.877, 8.44, 18.652], [-1.734, 5.702, 18.629], [-3.696, 3.736, 18.672], [-8.0, 7.255, 18.616], [-6.044, 9.139, 18.647], [-11.142, 7.998, 18.721], [-9.189, 10.003, 18.668], [1.33, 4.83, 18.713], [-0.606, 2.831, 18.695], [-5.189, 4.276, 20.894], [-3.184, 6.183, 21.084], [-1.978, 3.499, 21.103], [-0.166, 5.627, 21.01], [-4.43, 8.76, 20.892], [-6.449, 6.885, 21.064], [-7.673, 9.474, 20.96], [-9.475, 7.374, 20.931], [1.051, 2.554, 20.98], [2.887, 4.676, 20.946]]}}], "notes_on_the_results": {"notes": ["at electron barriers under 0.13 eV the Fermi level is inside r²SCAN's own conduction band, whose electrons may hold the barrier up", "in 3 of its 4 cells the two crystals have mixed, so the interface isn't abrupt: the barrier there is that of the mixed layer found, and not of the contact's own crystal and face, and the interface energy includes the heat of that reaction, as far as this thin cell and short search let it go", "the search could add or remove atoms at the chemical potentials given, as if from a reservoir, and the interface energy includes what that gained; had the two crystals been their only source, with pure elements left over, the same cells would give 0.58 J/m², or less if those elements reacted in turn"]}, "run_times": ["structure search with the learned potential PET-MAD, 6 runs (115 to 174 atoms): 543 to 982 s each on 16 vCPUs (AMD EPYC).", "r²SCAN relaxation in our DFT code, 4 runs (146 to 174 atoms): 138 to 540 s each on 16 vCPUs (AMD EPYC).", "r²SCAN single point in our DFT code (172 atoms): 334 s on 60 vCPUs (AMD EPYC).", "r²SCAN single point in our DFT code, 3 runs (146 to 174 atoms): 171 to 210 s each on 16 vCPUs (AMD EPYC, Intel Xeon)."]}